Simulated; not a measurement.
{"formula": "Ca3Pt2Ge4", "space_group": "C2/m", "property": "optical response and colour of a metal", "method": {"name": "r²SCAN", "program": "dft", "known_error": "In our tests on 21 metals, its reflectance near 633 nm missed the measured one by 4 percentage points in the median, but by 19 to 28 in copper, TiN and AuAl₂, and in an earlier test by 38 in VN."}, "notes": ["The spectrum is that of independent particles, without local fields or spin–orbit coupling. The free electrons' damping isn't calculated, but taken as 0.1 eV. The transitions between bands are smeared by 0.1 eV, and their lifetimes, which would smooth peaks and dips, are left out.", "A reflectance is a flat surface's at normal incidence, and the colour is that of its mirror reflection in daylight. They and ε are means over polarisations. The film is free-standing and has that mean ε, and the sunlight is AM1.5G. The sphere is far smaller than the wavelength, and a value for a range is a mean over photon energy. The dip is the lowest clear local minimum from 390 to 750 nm, and its place is only rough.", "The lowest plasmon is taken as the first energy at which ε₁ rises through zero with an ε₂ under 2, or under 5 if that zero is sharp. The strongest peak of energy loss can lie far higher. Over 8 eV ε₁ often grazes zero, so the plasmon can be many eV wide, and another zero could have counted. Its energy hasn't been tested against measurement."], "structure": {"cell": {"a": 10.674, "b": 4.368, "c": 8.526, "beta": 107.03}, "sites": [["Ca", "2a", 0, 0, 0], ["Ca", "4i", 0.3752, 0, 0.3096], ["Pt", "4i", 0.3363, 0, 0.6778], ["Ge", "4i", 0.1136, 0, 0.4251], ["Ge", "4i", 0.2833, 0, 0.9366]], "relaxed_in": "r²SCAN", "starting_structure": "a calculated one from the Alexandria database"}, "values": {"unscreened_plasma_energy_of_free_electrons_eV": 3.23, "least_unscreened_plasma_energy_over_polarisations_eV": 2.58, "polarisation_of_plasmon_and_onset": "in the direction in which the crystal conducts best", "lowest_plasmon_eV": 13.78, "interband_onset_eV": null, "reflectance_percent": {"450 nm": 46, "550 nm": 46, "633 nm": 53, "650 nm": 53}, "permittivity_at_633_nm": {"ε1": -2.6, "ε2": 16}, "dip_in_reflectance": {"wavelength_nm": 490, "reflectance_percent": 44}, "interband_ε2": {"0.5 eV": 29, "0.75 eV": 30, "1 eV": 28, "1.25 eV": 29, "1.5 eV": 23, "2 eV": 15, "3 eV": 12, "5 eV": 6.1}, "plasmonic_quality_−ε1/ε2_at_633_nm": 0.16, "colour_CIELAB": {"L*": 74, "a*": 5, "b*": 2, "C*": 6}, "sunlight_absorbed_by_an_opaque_piece_percent": 48, "daylight_through_a_10_nm_film_percent": 34, "width_of_hyperbolic_range_eV": 0.0, "absorption_of_a_small_sphere_in_water_um2_per_um3": {"400 to 700 nm": 17, "700 to 1350 nm": 5.6}, "mean_interband_ε2_from_800_to_2500_nm": 28}, "ground_state": {"method": "r²SCAN", "program": "dft", "energy_above_hull_meV_per_atom": 34, "magnetic_order": "none"}, "notes_on_the_results": {"notes": ["The free electrons' plasma energy is 3.23 eV (3.9 along b, 3.0 nearly perpendicular to the ab plane and 2.6 at 10° from a). The plasmon is given for light polarised in the direction in which the crystal conducts best. That polarisation's ε₁ first rises through zero at 0.65 eV, but with an ε₂ of 42 that is too damped to count as a plasmon. The lowest zero that is sharp, or has little loss, is the plasmon at 13.78 eV.", "For light polarised in the direction in which the crystal conducts best, the ε₂ of the transitions between bands is already over 1 at 0.3 eV, the lowest energy that is looked at, so no onset is given. A clear window, in which it stays under 1 just above the plasmon, is looked for only where the plasmon lies under 5 eV.", "At 633 nm, by axis, ε is −11 + 19i along b, −4.3 + 18i at 27° from c and 7.3 + 10i at 44° from a. Depending on the polarisation, the reflectance runs from 37 to 66%, a contrast of 29 points.", "The absorption of a small sphere of it in water has no strong, clear peak between 0.5 and 5 eV, but rises to 66 μm² per μm³ by 5 eV. The sphere's plasmon needs ε₁ near −3.5 and a small ε₂.", "From 3.60 eV to 6.58 eV, ε₁ is negative for one polarisation and positive for another, and that is the widest of several such stretches. But to count as hyperbolic it has to be larger in size than ε₂ in both, and no such range is 0.05 eV wide. Within that stretch it comes nearest at 5.26 eV, where ε is −2.2 + 6.1i at 19° from c and 2.1 + 5.9i at 36° from a."]}, "run_times": {"this_property": ["r²SCAN single point with independent-particle optics (9 atoms, 375 k-points, 142 bands, k·p interpolation between the k-points): 48 s on 16 vCPUs (AMD EPYC)."]}}